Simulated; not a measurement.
{"formula": "Ag2ClF", "space_group": "Cmce", "property": "refractive index and optical absorption", "method": {"name": "r²SCAN by independent particles, moved to HSE06's gap, without excitons, local fields, phonons or spin–orbit coupling", "program": "dft", "known_error": "In our tests on 54 crystals with direct gaps over 1.2 eV, it missed the refractive index measured below the gap by 3% on average, while Abbe numbers were about a quarter too high, and absorption near the edge was often only half the measured."}, "notes": ["The onsets share the error of HSE06's gap. In our tests on 80 compounds of Cu or Ag, HSE06 missed the measured gap by 0.35 eV on average, and was usually too narrow.", "The remaining notes are on the crystal's structure and ground state.", "r²SCAN puts Cu's and Ag's filled d levels too high, so such a compound's gap is typically 1 to 2 eV too narrow, and can close."], "values": {"refractive_index_at_long_wavelengths": 1.95, "electronic_permittivity": 3.81, "refractive_index_at_589_nm": 2.02, "refractive_index_at_589_nm_by_polarisation": {"along a": 2.03, "along b": 2.01, "along c": 2.03}, "birefringence_at_long_wavelengths": 0.019, "birefringence_at_589_nm": 0.026, "abbe_number": null, "onset_of_direct_absorption_at_1_per_μm_eV": 2.92, "onset_above_band_gap_eV": 0.66, "onset_of_direct_absorption_at_10_per_μm_eV": 4.27, "direct_absorption_at_589_nm_per_μm": 0, "efficiency_of_an_ideal_solar_cell_0.5_μm_thick_by_direct_absorption_percent": 7.8}, "structure": {"cell": {"a": 5.943, "b": 15.231, "c": 7.033}, "sites": [["Ag", "8e", 0.25, 0.1884, 0.25], ["Ag", "8f", 0, 0.0501, 0.7287], ["Cl", "8f", 0, 0.179, 0.9237], ["F", "8f", 0, 0.0801, 0.3884]], "relaxed_in": "r²SCAN", "starting_structure": "a calculated one from the Alexandria database"}, "ground_state": {"method": "r²SCAN", "program": "dft", "energy_above_hull_meV_per_atom": 38, "magnetic_order": "none"}, "notes_on_the_results": {"notes": ["Every transition is moved up by 1.05 eV, which makes the least direct gap 2.30 eV, as in HSE06. The band gap in HSE06 is 2.26 eV, and without phonons nothing is absorbed between the two.", "The transition across r²SCAN's least direct gap, at Γ, is weak: its Kane energy 2|p|²/m is 0.02 eV, as a mean over polarisations (0.00 along a, 0.00 along b and 0.07 along c). That is summed over the 2 transitions within about 0.03 eV of the lowest. No transition at that point up to 3.0 eV higher has a mean Kane energy of 1 eV.", "Direct absorption that is under 1 per μm, but can still matter in a thick piece, begins at the least direct gap of 2.30 eV.", "Some polarisation reaches 1 per μm at 2.49 eV, and at 3.15 eV all of them do, a spread of 0.66 eV. By axis, it is first reached at 3.15 eV along a, 3.12 eV along b and 2.49 eV along c.", "Up to 9 eV, the mean ε₂, smoothed by 0.1 eV, has a peak of 3.5 at 6.2 eV.", "The mean index rises by 0.0655 from 656 to 486 nm, for an Abbe number of 15.6, which doesn't count, since the crystal absorbs at or near those wavelengths.", "Sunlight (AM1.5G) offers 9.6 mA/cm² above the band gap of 2.26 eV, of which a film 500 nm thick on a mirror, with no reflection at its front, absorbs 4.3. With only the radiative loss of a perfect absorber with that gap, a film's efficiency would be 7.8%."]}, "run_times": {"this_property": ["HSE06 single point with band energies (16 atoms, 48 k-points, bands at 3 k-points): 37 s on 16 vCPUs (Intel Xeon).", "r²SCAN single point with independent-particle optics (16 atoms, 48 k-points, 166 bands, k·p interpolation between the k-points): 82 s on 4 vCPUs (Intel Xeon).", "r²SCAN single point with independent-particle optics (16 atoms, 48 k-points, 1 k-point for the optics, 23 empty bands): 28 s on 4 vCPUs (Intel Xeon).", "Together these used 17 vCPU-minutes."]}}